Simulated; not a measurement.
{"formula": "Cs2MgGe3Se8", "space_group": "P2_12_12_1", "property": "the band gap in LAK, TASK, mTASK or HLE17, semilocal stand-ins for a hybrid", "method": {"name": "a meta-GGA made for gaps, starting from the crystal as relaxed in r²SCAN+rVV10", "program": "VASP 6.6.1", "settings": {"functional": "LAK"}, "run_in": "LAK", "in_general": "Each meta-GGA is self-consistent on the ground state's structure and magnetic order, without spin–orbit coupling. Against measured gaps, our mean signed errors for s–p semiconductors and for insulators over 4.5 eV were: TASK +0.1 and −0.5 eV, mTASK +0.4 and +0.5, LAK −0.2 and −2.4, HLE17 −0.3 and −1.7, and r²SCAN −0.6 and −2.5. All were low for oxides with empty d shells, and TASK averaged −0.7 in oxides and fluorides. VASP gives the levels, and our own scripts find the band edges. Any check in GPAW calls Libxc through a wrapper of our own for LAK and HLE17, and makes some of its PAW files afresh."}, "values": {"band_gap_in_LAK_in_eV": 2.15, "excess_of_the_least_direct_gap_over_the_band_gap_in_LAK_in_eV": 0}, "structure": {"cell": {"a": 7.677, "b": 12.608, "c": 17.796}, "sites": [["Cs", "4a", 0.2292, 0.1865, 0.3487], ["Cs", "4a", 0.243, 0.122, 0.947], ["Mg", "4a", 0.0151, 0.0013, 0.6531], ["Ge", "4a", 0.0136, 0.5252, 0.3459], ["Ge", "4a", 0.2363, 0.5527, 0.6767], ["Ge", "4a", 0.241, 0.5614, 0.0168], ["Se", "4a", -0.0026, 0.4007, 0.4496], ["Se", "4a", 0.0066, 0.9105, 0.2632], ["Se", "4a", 0.0074, 0.1247, 0.7679], ["Se", "4a", 0.0145, 0.1226, 0.5361], ["Se", "4a", 0.2203, 0.3688, 0.6409], ["Se", "4a", 0.2321, 0.1324, 0.151], ["Se", "4a", 0.2342, 0.3774, 0.0512], ["Se", "4a", 0.2397, 0.3703, 0.8427]], "relaxed_in": "r²SCAN+rVV10", "starting_structure": "a measured one from the Crystallography Open Database"}, "notes_on_the_results": {"notes": ["Band gap in LAK, by VASP, on the structure that r²SCAN+rVV10 gave: 2.15 eV, direct, at Γ.", "Band gap in r²SCAN+rVV10 itself, by our DFT code in the ground state: 1.88 eV, direct, at Γ."]}, "run_times": {"this_calculation": ["VASP, LAK ground state and band-edge search (56 atoms, 8 k-points): 2.1 h on 60 vCPUs (AMD EPYC)."]}}